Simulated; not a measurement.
{"formula": "Ni2CrSe3", "space_group": "P2_1/m", "property": "relaxed structure and formation energy", "method": {"name": "r²SCAN+rVV10", "program": "dft", "known_error": "On layered crystals in our tests, it missed measured formation enthalpies by 0.08 eV per atom and volumes by 1.9% on average. Its competing phases and elements may have used any of our builds. Put on one zero, their energies agreed within 0.13 meV per atom in nine of ten, but about one magnetic run in fifty ended in another state."}, "notes": ["A learned potential took the relaxation's first steps, and DFT finished it. No distortion of lower symmetry was looked for, except any that an order of spins or orbitals brings, so the crystal may be unstable against one.", "The hull is built from a list of measured and predicted phases of these elements, in the same method. Most of those were relaxed by a learned potential and then loosely by DFT, which in a few left the potential's cell as it was.", "In our tests the cohesive energies of 22 transition metals missed by 0.4 eV per atom on average, and a compound carries its elements' errors in proportion.", "The states at the Fermi level are averaged over about 0.1 eV.", "A label such as Ni1 counts that element's sites, in the structure's order.", "Our list of phases has no other structure of this formula, so none was compared.", "Without a U, r²SCAN+rVV10 can turn an insulating sulfide or selenide with moments into a metal, as r²SCAN did GaV₄S₈ in our tests, though most such metals had no gap in HSE06 either.", "r²SCAN+rVV10 can give a metal moments that are too large, or that the real one lacks, and can choose the wrong order."], "structure": {"cell": {"a": 6.792, "b": 3.53, "c": 9.501, "beta": 102.56}, "sites": [["Ni", "2e", 0.0556, 0.25, 0.4235], ["Ni", "2e", 0.5893, 0.25, 0.0846], ["Cr", "2e", 0.2267, 0.25, 0.7069], ["Se", "2e", 0.5771, 0.25, 0.8317], ["Se", "2e", 0.7215, 0.25, 0.4877], ["Se", "2e", 0.9406, 0.25, 0.1759]], "relaxed_in": "r²SCAN+rVV10", "before_relaxation": {"source": "a calculated one from the Alexandria database", "space_group": "P2_1/m", "cell": {"a": 7.083, "b": 3.528, "c": 9.75, "beta": 105.99}, "sites": [["Ni", "2e", 0.0546, 0.25, 0.428], ["Ni", "2e", 0.591, 0.25, 0.0863], ["Cr", "2e", 0.2232, 0.25, 0.7093], ["Se", "2e", 0.5651, 0.25, 0.8321], ["Se", "2e", 0.7262, 0.25, 0.4778], ["Se", "2e", 0.9354, 0.25, 0.1814]]}}, "values": {"formation_energy_eV_per_atom": -0.43, "energy_above_hull_meV_per_atom": 100, "cohesive_energy_eV_per_atom": 4.04, "band_gap_eV": 0.0, "states_at_fermi_level_per_eV_per_atom": 0.35, "unenhanced_sommerfeld_coefficient_mJ_per_K2_per_mol_of_atoms": 0.83, "density_g_per_cm3": 6.07, "volume_Å3_per_atom": 18.53, "magnetic_order": "antiferromagnetic", "kind_of_order_is_decided_in_this_method": true, "net_moment_μB_per_formula_unit": 0.0, "dimensions_of_bonding": 2, "is_polar": false, "nearest_neighbours_Å": {"Ni–Se": 2.31, "Cr–Se": 2.42}, "neighbours": {"Ni1": "4 Se (1 at 2.31, 2 at 2.36 and 1 at 2.48 Å), 2 Ni at 2.51 Å and 3 Cr (1 at 2.69 and 2 at 2.70 Å) [NiSe₄ tetrahedron, angles 97 to 118°]", "Ni2": "4 Se (2 at 2.33, 1 at 2.35 and 1 at 2.39 Å), 2 Ni at 2.51 Å and 2 Cr at 2.74 Å [NiSe₄ tetrahedron, angles 99 to 116°]", "Cr": "5 Se (1 at 2.42, 2 at 2.49 and 2 at 2.63 Å) and 5 Ni (1 at 2.69, 2 at 2.70 and 2 at 2.74 Å)", "Se1": "3 Ni (2 at 2.33 and 1 at 2.39 Å) and 1 Cr at 2.42 Å", "Se2": "3 Ni (2 at 2.36 and 1 at 2.48 Å) and 2 Cr at 2.63 Å", "Se3": "2 Ni at 2.31 and 2.35 Å and 2 Cr at 2.49 Å"}, "shortest_distances_of_other_pairs_Å": {"Cr–Cr": 3.53}, "lowest_mixture_of_other_formulas": [{"formula": "Cr2Se3", "space_group": "R-3", "share_of_atoms": 0.417, "formation_energy_eV_per_atom": -0.834, "structure_is_from": "the Materials Project"}, {"formula": "Ni3Se2", "space_group": "R32", "share_of_atoms": 0.417, "formation_energy_eV_per_atom": -0.295, "structure_is_from": "the Materials Project"}, {"formula": "NiSe", "space_group": "P6_3/mmc", "share_of_atoms": 0.167, "formation_energy_eV_per_atom": -0.36, "structure_is_from": "the Materials Project"}], "energy_above_that_mixture_meV_per_atom": 100}, "notes_on_the_results": {"notes": ["Through its 4 Se, Ni1 shares edges with 2 Ni and 3 Cr, and corners with 3 Ni (Ni–Se–Ni 97 to 118°) and 2 Cr. Through its 4 Se, Ni2 shares edges with 2 Ni and 2 Cr, and corners with 3 Ni (Ni–Se–Ni 99 to 118°) and 1 Cr. Through its 5 Se, Cr shares edges with 5 Ni and 2 Cr, and corners with 3 Ni.", "The strongest bonds, judged by their lengths, form layers, and the shortest contact between those is Se–Se at 3.54 Å.", "The formation energy is relative to ferromagnetic fcc Ni, antiferromagnetic bcc Cr and trigonal Se."]}, "run_times": {"relaxation_and_ground_state": ["The learned potential PET-OMat, first guess at the structure, which DFT may not use (12 atoms): 14 s on 4 vCPUs (AMD EPYC).", "r²SCAN+rVV10 single point (12 atoms, 48 k-points, spin-polarised): 1.8 min on 4 vCPUs (AMD EPYC).", "r²SCAN+rVV10 relaxation, 4 runs (spin-polarised): from 29 s (12 atoms, 168 k-points, 7 steps) to 73 s (24 atoms, 200 k-points, 5 steps) on 16 vCPUs, summing to 3.0 min.", "r²SCAN+rVV10 single point, 47 runs (light settings): from 8 s (12 atoms, 192 k-points) to 60 s (24 atoms, 96 k-points, spin-polarised) on 16 vCPUs, summing to 22 min.", "r²SCAN+rVV10 single point with band energies (24 atoms, 200 k-points, bands at 172 k-points, spin-polarised): 98 s on 16 vCPUs (AMD EPYC).", "Together these used 7.2 vCPU-hours."]}}